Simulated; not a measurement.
{"formula": "Zr3Fe2Ge4", "space_group": "C2/m", "property": "altermagnetism and spin splitting", "method": {"name": "r²SCAN", "program": "dft", "known_error": "Its classing of a given order agreed with a second analysis for all 137 antiferromagnets in our tests, so it is as sure as the calculated order and structure."}, "notes": ["In the calculated order, spins are opposed in half of the Fe–Fe pairs at 2.95 Å and in all at 4.07 Å. The real crystal's pattern can be another.", "The remaining notes are on the crystal's structure and ground state.", "r²SCAN puts the magnetic metals Cr, Fe and Co too low in energy beside many of their compounds, so one that has been made can seem unstable, most of all where that element is among its competing phases.", "A non-collinear magnetic order, of which none was calculated, may be lower.", "r²SCAN can give a metal moments that are too large, or that the real one lacks, and can choose the wrong order."], "caution": "The crystal's structure or ground state is in some doubt; see the notes after the results.", "structure": {"cell": {"a": 10.107, "b": 4.075, "c": 7.798, "beta": 109.61}, "sites": [["Zr", "2a", 0, 0, 0], ["Zr", "4i", 0.3661, 0, 0.3084], ["Fe", "4i", 0.3148, 0, 0.6393], ["Ge", "4i", 0.0841, 0, 0.3964], ["Ge", "4i", 0.2938, 0, 0.9277]], "relaxed_in": "r²SCAN", "starting_structure": "a calculated one from the Alexandria database"}, "values": {"is_altermagnet": false, "largest_spin_moment_within_a_sphere_μB": 2.08}, "ground_state": {"method": "r²SCAN", "program": "dft", "energy_above_hull_meV_per_atom": 70, "magnetic_order": "antiferromagnetic"}, "notes_on_the_results": {"notes": ["It isn't an altermagnet, since a translation takes one spin's atoms to the other's, which makes the two spins' bands the same at every k-point. None of the orders that were searched is one.", "The remaining notes are on the crystal's structure and ground state.", "In its magnetic order, a distortion shifts atoms by up to 0.03 Å, which is averaged out in the structure that is given."]}}